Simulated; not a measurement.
{"formula": "FePS3", "space_group": "C2/m", "property": "band gap", "method": {"name": "HSE06, without phonons or spin–orbit coupling", "program": "dft", "known_error": "In our tests on 44 magnetic insulators of 3d metals, HSE06 missed the measured gap, mostly an edge of absorption, by 0.7 eV on average, and was usually too wide."}, "notes": ["Whether the gap is direct is judged in the zone of the magnetic cell, which is twice as large as the crystal's primitive cell and folds its bands.", "HSE06 can open a false gap in a magnetic chalcogenide, pnictide or intermetallic compound of V, Cr, Fe, Co or Ni that is really a metal, or make a real gap far too wide: in one of our tests three times the measured one.", "Excitations within a partly filled d shell can absorb light far below this gap.", "The remaining notes are on the crystal's structure and ground state.", "r²SCAN's large moments can open a gap in a chalcogenide or pnictide of Fe, Co or Ni that is really a metal, as FeSe is, though a real gap may also be over twice as wide.", "r²SCAN+rVV10 can choose the wrong magnetic order, or give one to a crystal that really has none."], "structure": {"cell": {"a": 5.864, "b": 10.302, "c": 6.697, "beta": 107.3}, "sites": [["Fe", "4g", 0, 0.1762, 0], ["P", "4i", 0.4467, 0, 0.829], ["S", "4i", 0.239, 0, 0.2395], ["S", "8j", 0.2476, 0.3336, 0.2481]], "relaxed_in": "r²SCAN+rVV10", "starting_structure": "a measured one from the Crystallography Open Database"}, "values": {"band_gap_eV": 2.66, "gap_type": "indirect", "least_direct_gap_eV": 2.77}, "ground_state": {"method": "r²SCAN+rVV10", "program": "dft", "energy_above_hull_meV_per_atom": 6, "band_gap_eV": 0.59, "magnetic_order": "antiferromagnetic"}, "run_times": {"this_property": ["HSE06 single point with band energies (20 atoms, 24 k-points, bands at 2 k-points, spin-polarised): 62 s on 16 vCPUs (AMD EPYC)."]}}